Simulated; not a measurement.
{"formula": "EuAgMo2O8", "space_group": "I-4", "property": "magnetic ordering temperature, exchange couplings and magnons", "method": {"name": "r²SCAN+U (U = 5.4 eV on Eu) linear response, with a classical Monte Carlo", "program": "The DFT code and UppASD 6.0.2", "known_error": "Our tests had too few crystals with such spins to give its error."}, "notes": ["These values belong to the calculated collinear order, which may well not be the real one, and another order would have others.", "The spins are turned slightly, with all the electrons free to relax, and the energy is mapped on E = −Σ J e·e over pairs of unit vectors, so a positive J favours parallel spins.", "The response is on a k-mesh of 245 points, with 132 empty bands and a smearing of 0.05 eV.", "The Curie–Weiss temperature is much rougher than an ordering temperature, and can have the wrong sign where couplings compete.", "With the same couplings, quantum spins S would have mean-field and Curie–Weiss temperatures (S + 1)/S times as large as these classical ones.", "The model leaves out the spins' dipolar energy, which matters where they order at a few kelvin.", "With a U the couplings and magnons may still be too strong. Classical spins order too low, which can hide that in the temperature.", "The remaining notes are on the crystal's structure and ground state.", "r²SCAN puts Eu's filled 4f levels too high, which narrows the gap of a compound of divalent Eu or closes it, and its volume can be 5% too small. It also binds trivalent Eu too weakly, by about 0.6 eV for each Eu atom beyond its usual error, in our test against measurement.", "Beside the open 4f shell of trivalent Ce, Eu or Yb, the gap in r²SCAN usually opens at the 4f levels, and was 4 to 8 times too narrow in our tests on five oxides.", "r²SCAN can choose the wrong magnetic order, or give one to a crystal that really has none."], "caution": "Some of these results are doubtful; see the notes after them.", "values": {"curie_temperature_K": null}, "structure": {"cell": {"a": 5.272, "c": 11.392}, "sites": [["Ag", "2a", 0, 0, 0], ["Eu", "2c", 0, 0.5, 0.25], ["Mo", "2b", 0, 0, 0.5], ["Mo", "2d", 0, 0.5, 0.75], ["O", "8g", 0.1449, 0.238, 0.4118], ["O", "8g", 0.1573, 0.7394, 0.8326]], "relaxed_in": "r²SCAN", "starting_structure": "a guess, made by putting other elements into another crystal's structure, and relaxing or resizing it with learned potentials"}, "ground_state": {"method": "r²SCAN", "program": "dft", "energy_above_hull_meV_per_atom": 0, "magnetic_order": "ferromagnetic"}, "notes_on_the_results": {"notes": ["None of the figures below is given as a value, since its Eu has the moment of the trivalent ion, whose real orbital moment cancels its spin, so that the real crystal may lack the model's spins on Eu.", "In this calculation it is an insulator. Its spins are Eu 6.00 μB, with what they induce around them.", "The chief couplings in meV, each with the first atom's number of such neighbours: Eu–Eu +0.01 (4 at 5.27 Å).", "All of one atom's couplings add up to: Eu +0.06 meV. The model fades them out between 7 and 14 Å, and each sum is of the faded ones, though the chief couplings are given whole. Couplings that aren't listed change these sums markedly.", "Cooled in UppASD, the model ends in another collinear order, 0.01 meV per spin below this order. That gain is 33.3% of the cooled state's energy. In that state the Eu–Eu pairs at 6.81 Å that are parallel in this order have a mean cosine of −1.00, and the Eu–Eu pairs at 10.10 Å that are parallel in this order have a mean cosine of −1.00.", "In a classical Monte Carlo (UppASD) the cooled state orders at 0.27 K, against 0.35 K in mean field. That state isn't the collinear order that was calculated. Couplings from small turns may not hold so far from the calculated order, so they suggest only that turning some spins would lower it. The Curie–Weiss temperature is +0.24 K for these classical spins.", "In our tests this response put near neighbours' couplings up to about 4 meV too far in favour of the order that it started from. With couplings as weak as these, that can decide whether the order is stable, and raise its temperature and its magnons' energies and speeds.", "The remaining notes are on the crystal's structure and ground state.", "Its Eu has a moment of about 6 μB, which marks it as trivalent, or nearly so. The real trivalent ion has no moment in its ground state, since its orbital moment, which is left out here, cancels its spin. r²SCAN also puts its one empty majority-spin 4f level at or just above the Fermi level, which closes any real gap or makes it far too narrow."]}, "run_times": {"this_property": ["r²SCAN+U single point (12 atoms, 5×5×5 k-mesh, spin-polarised, light settings): 28 s on 4 vCPUs (Intel Xeon).", "r²SCAN+U single point with exchange couplings (12 atoms, 245 k-points, spin-polarised): 1.9 min on 16 vCPUs (AMD EPYC).", "UppASD, classical Heisenberg Monte Carlo temperature scan with the model's ground state (1 spin and 35 couplings per cell, supercells of some thousands of spins): 31 s on 16 vCPUs (Intel Xeon).", "Together these used 40 vCPU-minutes."]}}